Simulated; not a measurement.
{"formula": "Tl3PS4", "space_group": "Pnma", "property": "relaxed structure and ground state", "method": {"name": "rev-vdW-DF2", "program": "VASP 6.6.1", "in_general": "The crystal is relaxed with density functional theory in VASP, a plane-wave PAW code, using rev-vdW-DF2, a nonlocal van der Waals functional, with spin. DFT starts from a learned potential's guess (PET-MAD or PET-OMat) where that lies near the starting structure, and from the starting structure too where the guess goes far. A few collinear magnetic orders are tried wherever a moment survives, and the relaxation keeps the starting symmetry unless such an order lowers it. All this is at 0 K, for perfectly ordered crystals, without zero-point energy, spin–orbit coupling or a Hubbard U. VASP gives the energies, forces and stresses, and our own optimiser moves the atoms and the cell, with the stress corrected for the finite cutoff.", "caveats": ["Spin–orbit coupling, which is left out, may narrow this gap. In our tests on 202 insulators with thallium, pooled over methods from PBE and r²SCAN to hybrids and G₀W₀, it took 0.15 eV off the gap in the median, and up to 1.0."]}, "values": {"volume_Å3_per_atom": 26.99, "density_g_per_cm3": 5.94, "formation_energy_eV_per_atom": -0.447, "band_gap_eV": 1.9, "least_direct_gap_eV": 1.91, "magnetic_order": "none"}, "structure": {"cell": {"a": 8.814, "b": 10.83, "c": 9.049}, "sites": [["Tl", "4c", 0.1178, 0.25, 0.1095], ["Tl", "8d", 0.0581, 0.5486, 0.3035], ["P", "4c", 0.2228, 0.25, 0.5273], ["S", "4c", 0.0076, 0.25, 0.4368], ["S", "4c", 0.1988, 0.25, 0.7567], ["S", "8d", 0.16, 0.5935, 0.9659]], "relaxed_in": "rev-vdW-DF2", "starting_structure": "a measured one from the Crystallography Open Database", "before_relaxation": {"space_group": "Pnma", "cell": {"a": 8.733, "b": 10.849, "c": 8.959}, "sites": [["Tl", "4c", 0.1219, 0.25, 0.1115], ["Tl", "8d", 0.0551, 0.5488, 0.3029], ["P", "4c", 0.224, 0.25, 0.527], ["S", "4c", 0.011, 0.25, 0.438], ["S", "4c", 0.202, 0.25, 0.755], ["S", "8d", 0.16, 0.5964, 0.965]]}}, "measured": ["Measured at an unlisted temperature: a = 8.733 Å, b = 10.849 Å and c = 8.959 Å (Bulletin de la Societe Chimique de France, page 429, 1981; COD 1530880). The relaxed volume is 1.8% larger. In the measured cell, the relaxed fractional coordinates put every atom within 0.04 Å of its measured place."], "notes_on_the_results": {"notes": ["Relaxed Tl₃PS₄: space group Pnma, 32 atoms in the primitive cell, 26.99 Å³ per atom, 5.94 g/cm³", "Neighbours: Tl1 has 5 S at 3.05 to 3.46 Å and 2 Tl at 3.72 Å [2 more S at 3.96 Å]. Tl2 has 7 S at 3.09 to 3.48 Å and 1 Tl at 3.72 Å [1 more S at 4.11 Å]. P has 4 S (2 at 2.06, 1 at 2.07 and 1 at 2.09 Å). S1 has 1 P at 2.07 Å and 6 Tl at 3.12 to 3.48 Å. S2 has 1 P at 2.09 Å and 5 Tl (2 at 3.09, 2 at 3.19 and 1 at 3.27 Å). S3 has 1 P at 2.06 Å and 4 Tl at 3.05 to 3.47 Å. The shortest Tl–P distance is 3.64 Å.", "Formation energy: −0.447 eV per atom, from hcp Tl (space group P6_3/mmc), black P (space group Cmce; measured enthalpies usually start from red P or else from white P, which lies higher) and orthorhombic S₈ (space group Fddd).", "Magnetism: no moments survive from a start with parallel spins.", "Band gap (rev-vdW-DF2): 1.90 eV, indirect, from a point near k = (0, 0, 0.22) to a point near k = (0, 0.22, 0). At their nearest, the two edges' k-points lie 0.20 Å⁻¹ apart. The least direct gap is 1.91 eV, at a point near k = (0, 0, 0.17). Spin–orbit coupling, which is left out, may narrow this gap. In our tests on 202 insulators with thallium, pooled over methods from PBE and r²SCAN to hybrids and G₀W₀, it took 0.15 eV off the gap in the median, and up to 1.0. Here k is in the reciprocal axes of the conventional cell."]}, "run_times": {"this_calculation": ["The learned potential PET-MAD, first guess at the structure, which DFT may not use (32 atoms): 10 s on 4 vCPUs (Intel Xeon).", "VASP, rev-vdW-DF2 single point (32 atoms, 8 k-points, spin-polarised, light settings): 4.3 min on 32 vCPUs (AMD EPYC).", "The learned potential PET-OMat, finite-difference Hessian to precondition DFT's relaxation, 2 runs (32 atoms): 9 to 10 s each on 4 vCPUs (Intel Xeon).", "VASP, rev-vdW-DF2 relaxation, 2 runs (32 atoms): 8.7 min (8 k-points, 4 steps) and 22 min (36 k-points, 3 steps) on 32 vCPUs.", "VASP, rev-vdW-DF2 single point with band energies (32 atoms, 3×3×3 k-mesh, bands at 73 k-points): 14 min on 32 vCPUs (AMD EPYC).", "Together these used 26 vCPU-hours."]}}